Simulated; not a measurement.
{"formula": "Sc5Ru4Au", "space_group": "P4/mmm", "property": "Mössbauer parameters", "of": {"nucleus": "99Ru"}, "method": {"name": "r²SCAN", "program": "dft", "known_error": "In our tests its isomer shifts missed 11 measured ones by 0.06 mm/s on average, of a range of 1.9."}, "notes": ["The parameters are for atoms at rest. Velocities are for the γ ray of 89.4 keV. The coupling is eQVzz, for the excited level's tabulated quadrupole moment Q of +231 mb (Stone, IAEA, INDC(NDS)-0833, 2021). A site's number counts its element's sites in the structure's order.", "The isomer shift is against Ru metal, from the density at the nucleus by a straight line that is fitted to the measured shifts of 11 sites. Four of those are complex ions, which we calculated in salts of our own choice. We haven't compared this nucleus's calculated couplings with measured ones.", "Spin–orbit coupling is left out, which can move the gradients at and beside Au. In our tests it moved some heavy elements' by next to nothing, and Bi's in Bi₂Se₃ by over half."], "values": {"sites": {"Ru1": {"isomer_shift_mm_per_s": -0.14, "quadrupole_coupling_mm_per_s": -0.09, "Vzz_1e21_V_per_m2": -1.19, "asymmetry": 0, "Vzz_axis": "along c"}, "Ru2": {"isomer_shift_mm_per_s": -0.1, "quadrupole_coupling_mm_per_s": 0.21, "Vzz_1e21_V_per_m2": 2.76, "asymmetry": 0, "Vzz_axis": "along c"}}, "mean_isomer_shift_mm_per_s": -0.12}, "structure": {"cell": {"a": 3.232, "c": 16.122}, "sites": [["Sc", "1a", 0, 0, 0], ["Sc", "2g", 0, 0, 0.195], ["Sc", "2g", 0, 0, 0.3875], ["Ru", "2h", 0.5, 0.5, 0.0993], ["Ru", "2h", 0.5, 0.5, 0.2984], ["Au", "1d", 0.5, 0.5, 0.5]], "relaxed_in": "r²SCAN", "starting_structure": "a calculated one from the Open Quantum Materials Database"}, "ground_state": {"method": "r²SCAN", "program": "dft", "energy_above_hull_meV_per_atom": 5, "magnetic_order": "none"}, "notes_on_the_results": {"notes": ["By Löwdin's projections, Ru1's d orbitals hold 7.63 electrons, and dxy + dx²−y² − (dxz + dyz)/2 − dz² is 0.00, with z along the axis of Vzz; Ru2's d orbitals hold 7.61 electrons, and dxy + dx²−y² − (dxz + dyz)/2 − dz² is −0.03, with z along the axis of Vzz. These counts move charge from anions to cations, so they compare only between sites with like neighbours, and to about 0.03 electron. A positive imbalance makes Vzz more positive, but uneven p orbitals, which aren't counted, often outweigh it."]}, "run_times": {"this_property": ["r²SCAN single point with electric field gradients, 2 runs (10 atoms): 9 s (1,176 k-points) and 17 s (2,352 k-points) on 16 vCPUs (AMD EPYC).", "r²SCAN single point (10 atoms, 512 k-points): 31 s on 4 vCPUs (AMD EPYC).", "Together these used 9.0 vCPU-minutes."]}}